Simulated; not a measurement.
{"formula": "CuCo2FeCr8S16", "space_group": "R3m", "property": "orbital make-up of the electronic states", "method": {"name": "r²SCAN, with Löwdin's projections of the states", "program": "our DFT code", "known_error": "In our tests on 61 crystals, our DFT code and VASP agreed within 0.05 eV on a centre and 1 point on a share nine times in ten, but another choice of orbitals often changes a share by 10 to 60% of itself, and typically moves a centre by 0.1 eV, or by 0.3 for an early metal's d and 0.7 for a metal's p."}, "notes": ["Our DFT code projects the states on free atoms' orbitals, made orthogonal by Löwdin's method, and our own script averages over energy, so counts and shares are approximate.", "A shell's centre is the mean energy of the middle 80% of its filled states, over all its element's atoms, and its marks are the means around their 10% and 90% points. Its count includes its share of the bonds, so a formally empty shell has one too.", "Energies are from the valence-band top, and states are counted down to −12 eV, or −17 for Cr 3d and S 3p. A shell may have gaps between its marks, so its centre is a mean and needn't be a level. Weight in a distant band can pull a mark far out, and the centre too.", "The shares of the highest filled and the lowest empty state are means over any states that are degenerate with them. Those within 0.3 eV can differ, since a flatter band nearby can outweigh that state.", "The rest of the states lies in shells that aren't named, such as most elements' outer s, or in no orbital, as between the atoms. Most metals' empty p shells aren't projected on, so their neighbours' counts and shares take in part of that weight.", "The remaining notes are on the crystal's structure and ground state.", "r²SCAN's large moments can open a gap in a chalcogenide or pnictide of Fe, Co or Ni that is really a metal, as FeSe is, though a real gap may also be over twice as wide.", "r²SCAN can choose the wrong magnetic order, or give one to a crystal that really has none."], "values": {"filled_shells": {"Cu 3d": {"electrons_per_atom": 9.7, "centre_eV": -1.76, "lower_mark_eV": -3.7, "upper_mark_eV": -0.5}, "Co 3d": {"electrons_per_atom": 7.4, "centre_eV": -2.75, "lower_mark_eV": -4.9, "upper_mark_eV": -0.9}, "Fe 3d": {"electrons_per_atom": 6.2, "centre_eV": -4.22, "lower_mark_eV": -5.7, "upper_mark_eV": -1.3}, "Cr 3d": {"electrons_per_atom": 4.7, "centre_eV": -2.43, "lower_mark_eV": -5.8, "upper_mark_eV": -1.0}, "S 3p": {"electrons_per_atom": 4.7, "centre_eV": -3.5, "lower_mark_eV": -5.5, "upper_mark_eV": -1.3}}, "shares_within_0.3_eV_of_the_valence_band_top_percent": {"S 3p": 45, "Cr 3d": 19, "Cu 3d": 15, "Co 3d": 12, "Fe 3d": 5, "the rest": 4}, "shares_within_0.3_eV_of_the_conduction_band_bottom_percent": {"Fe 3d": 53, "Cr 3d": 17, "S 3p": 12, "Co 3d": 11, "the rest": 7}, "shares_of_the_highest_filled_state_percent": {"S 3p": 75, "Cu 3d": 16, "Co 3d": 5, "Fe 3d": 1, "Cr 3d": 1, "the rest": 2}, "shares_of_the_lowest_empty_state_percent": {"Fe 3d": 62, "Cr 3d": 15, "Co 3d": 10, "S 3p": 7, "the rest": 6}, "other_spins_edge_below_the_valence_band_top_eV": 0.12, "other_spins_edge_above_the_conduction_band_bottom_eV": 0.66, "top_and_bottom_have_opposite_spins": true}, "structure": {"cell": {"a": 7.004, "c": 34.322}, "sites": [["Cu", "3a", 0, 0, -0.0001], ["Co", "3a", 0, 0, 0.1248], ["Co", "3a", 0, 0, 0.5], ["Fe", "3a", 0, 0, 0.6251], ["Cr", "3a", 0, 0, 0.3142], ["Cr", "3a", 0, 0, 0.812], ["Cr", "9b", 0.165, 0.835, 0.3957], ["Cr", "9b", 0.1655, 0.8345, 0.8955], ["S", "3a", 0, 0, 0.1913], ["S", "3a", 0, 0, 0.4336], ["S", "3a", 0, 0, 0.6913], ["S", "3a", 0, 0, 0.9333], ["S", "9b", 0.1564, 0.8436, 0.2696], ["S", "9b", 0.1562, 0.8438, 0.7695], ["S", "9b", 0.1776, 0.8224, 0.5221], ["S", "9b", 0.1772, 0.8228, 0.0224]], "relaxed_in": "r²SCAN", "starting_structure": "a calculated one from the Alexandria database"}, "ground_state": {"method": "r²SCAN", "program": "our DFT code", "energy_above_hull_meV_per_atom": 4, "magnetic_order": "ferrimagnetic"}, "run_times": {"this_property": ["Our DFT code, r²SCAN single point with density of states (28 atoms, 5×5×5 k-mesh, 10×10×10 k-mesh for the density of states, spin-polarised): 5.3 min on 16 vCPUs (AMD EPYC)."]}}